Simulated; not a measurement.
{"formula": "SrSc2S3", "space_group": "P-3m1", "property": "relaxed structure and formation energy", "method": {"name": "r²SCAN", "program": "dft", "known_error": "On compounds other than oxides and halides in our tests, it missed measured formation enthalpies by 0.06 eV per atom and volumes by 1.6% on average. Its competing phases and elements may have used any of our builds. Put on one zero, their energies agreed within 0.13 meV per atom in nine of ten, but about one magnetic run in fifty ended in another state."}, "notes": ["A learned potential took the relaxation's first steps, and DFT finished it. No distortion of lower symmetry was looked for, except any that an order of spins or orbitals brings, so the crystal may be unstable against one.", "The hull is built from a list of measured and predicted phases of these elements, in the same method. Most of those were relaxed by a learned potential and then loosely by DFT, which in a few left the potential's cell as it was.", "In our tests the cohesive energies of 22 transition metals missed by 0.4 eV per atom on average, and a compound carries its elements' errors in proportion.", "The states at the Fermi level are averaged over about 0.1 eV.", "A label such as S1 counts that element's sites, in the structure's order.", "The formation energy is relative to fcc Sr (ferromagnetic in r²SCAN, unlike the real metal; the moments lower that metal by about 8 meV per Sr atom), hcp Sc (ferromagnetic in r²SCAN, unlike the real metal; the moments lower that metal by about 40 meV per Sc atom) and orthorhombic S₈.", "Our list of phases has no other structure of this formula, so none was compared."], "values": {"formation_energy_eV_per_atom": -2.17, "energy_above_hull_meV_per_atom": 67, "cohesive_energy_eV_per_atom": 5.29, "band_gap_eV": 0.0, "states_at_fermi_level_per_eV_per_atom": 0.37, "unenhanced_sommerfeld_coefficient_mJ_per_K2_per_mol_of_atoms": 0.88, "density_g_per_cm3": 3.72, "volume_Å3_per_atom": 20.37, "magnetic_order": "none", "dimensions_of_bonding": 3, "is_polar": false, "nearest_neighbours_Å": {"Sc–S": 2.61, "Sr–S": 2.91}, "neighbours": {"Sr": "6 S at 2.91 Å [SrS₆ octahedron, angles 83 to 97°]", "Sc": "6 S (3 at 2.61 and 3 at 2.68 Å) [ScS₆ octahedron, angles 87 to 95°]", "S1": "6 Sc at 2.61 Å", "S2": "3 Sc at 2.68 Å and 3 Sr at 2.91 Å"}, "shortest_distances_of_other_pairs_Å": {"Sc–Sc": 3.54, "Sr–Sr": 3.85}, "lowest_mixture_of_other_formulas": [{"formula": "ScS", "space_group": "P6_3/mmc", "share_of_atoms": 0.667, "formation_energy_eV_per_atom": -2.123, "structure_is_by_analogy": true}, {"formula": "SrS", "space_group": "Fm-3m", "share_of_atoms": 0.333, "formation_energy_eV_per_atom": -2.464, "structure_is_from": "the Materials Project"}], "energy_above_that_mixture_meV_per_atom": 67}, "structure": {"cell": {"a": 3.847, "c": 9.536}, "sites": [["Sr", "1a", 0, 0, 0], ["Sc", "2d", "1/3", "2/3", 0.3557], ["S", "1b", 0, 0, 0.5], ["S", "2d", "1/3", "2/3", 0.8022]], "relaxed_in": "r²SCAN", "before_relaxation": {"source": "a calculated one from the Open Quantum Materials Database", "space_group": "P-3m1", "cell": {"a": 3.855, "c": 9.517}, "sites": [["Sr", "1a", 0, 0, 0], ["Sc", "2d", "1/3", "2/3", 0.356], ["S", "1b", 0, 0, 0.5], ["S", "2d", "1/3", "2/3", 0.8018]]}}, "notes_on_the_results": {"notes": ["Through its 6 S, Sr shares edges with 6 Sr and 6 Sc, and corners with 6 Sc. Through its 6 S, Sc shares edges with 3 Sr and 9 Sc, and corners with 3 Sr and 3 Sc (Sc–S–Sc 180°).", "No lower state came from starting with parallel or opposed spins."]}, "run_times": {"relaxation_and_ground_state": ["The learned potential PET-MAD, first guess at the structure, which DFT may not use (6 atoms): 12 s on 4 vCPUs (AMD EPYC).", "r²SCAN single point, 11 runs: from 5 s (6 atoms, 243 k-points, light settings) to 11 s (12 atoms, 162 k-points, spin-polarised, light settings) on 4 vCPUs (AMD EPYC), summing to 89 s.", "r²SCAN single point, 2 runs (12 atoms, 200 k-points, spin-polarised, light settings): 8 to 11 s each on 16 vCPUs (AMD EPYC).", "r²SCAN relaxation (6 atoms, 400 k-points, 4 steps): 12 s on 4 vCPUs (AMD EPYC).", "r²SCAN single point with band energies (6 atoms, 400 k-points, bands at 235 k-points): 11 s on 4 vCPUs (AMD EPYC).", "Together these used 13 vCPU-minutes."]}}